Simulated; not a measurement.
{"formula": "Mg4TeSe2S", "space_group": "P-4m2", "property": "point defect", "of": {"defect": "Se on S's site"}, "method": {"name": "HSE06 supercell at one k-point, with the atoms held where r²SCAN+rVV10 left them after a search in PBEsol, and corrected for its size", "program": "VASP 6.6.1, with our DFT code for the band gap and the permittivities, and pydefect 0.10.1 for the correction"}, "notes": ["Charges from +2 to −2 were calculated, in a supercell of 48 atoms whose images lie 9.5 Å apart. There, at one mean-value k-point, away from Γ, VASP relaxed 14 defect structures with PBEsol, and then, with r²SCAN+rVV10, the best at each charge that the defect held. A relaxation stops, often at its first step in the second functional, once it is predicted to gain under 4 meV more in the first or 8 meV in the second, and that gain is counted. One that runs out of steps may have up to 50 meV left. The size correction (after Kumagai and Oba) uses a static permittivity of 6.8 to 6.9 by axis.", "An electron that might trap itself beside it wasn't sought. Only the nearest neighbours are listed, so longer bonds may be left out.", "The remaining notes are on the crystal's structure and ground state.", "The gap in r²SCAN+rVV10 is typically 20 to 30% too narrow, by our tests."], "caution": "Some of these results are doubtful; see the notes after them.", "structure": {"cell": {"a": 4.259, "c": 11.794}, "sites": [["Mg", "2g", 0, 0.5, 0.1467], ["Mg", "2g", 0, 0.5, 0.6077], ["Te", "1a", 0, 0, 0], ["Se", "2f", 0.5, 0.5, 0.2702], ["S", "1d", 0, 0, 0.5]], "relaxed_in": "r²SCAN+rVV10", "starting_structure": "a calculated one, made by putting other elements into a structure from the Materials Project or the Crystallography Open Database and relaxing it with the learned potential PET-OMat"}, "values": {"host_band_gap_eV": 2.86, "stable_charges": [0], "transition_levels": []}, "ground_state": {"method": "r²SCAN+rVV10", "program": "our DFT code", "energy_above_hull_meV_per_atom": 48, "magnetic_order": "none"}, "notes_on_the_results": {"notes": ["VASP then ran HSE06 on one of the defect's structures and on the perfect cell, with the atoms held. Those are the states that were stable in r²SCAN or might become so, and the hybrid hasn't tested any other charge. The valence-band top is the perfect cell's highest level, moved by r²SCAN's step from its k-point to the true top, and the gap of 2.9 eV is HSE06's by our DFT code. These values leave out spin–orbit coupling, which narrows the ground state's gap by 0.05 eV.", "The defect is neutral at every Fermi level, with no level found in the gap. No positive state was found to be stable in the gap. No negative state was found to be stable in the gap.", "Counting from the valence-band top, the study from r²SCAN+rVV10's energies, in the same gap, has no level in the gap.", "At a charge of 0, it has 4 Mg at 2.58 Å, where S had 4 Mg at 2.48 Å.", "HSE06 often makes so wide a gap too narrow, by a few tenths of an eV or, in the widest, by over 2 eV, so levels may lie further from one edge or both than is given, and one just inside the true gap may be missed."], "on_the_method": {"known_error": "This sort of defect wasn't checked systematically, but donors' levels deeper than 0.1 eV were 0.3 eV from measured ones on average, and anion vacancies' 0.5 eV."}}, "run_times": {"this_property": ["Our DFT code, r²SCAN single point, 2 runs (8 atoms): 8 s (50 k-points) and 14 s (196 k-points) on 4 vCPUs (AMD EPYC).", "Our DFT code, r²SCAN single point with band energies, 2 runs (8 atoms, 50 k-points): 8 s (bands at 11 k-points) and 14 s (bands at 41 k-points) on 4 vCPUs (AMD EPYC).", "Our DFT code, HSE06 single point with band energies (8 atoms, 50 k-points, bands at 3 k-points): 52 s on 16 vCPUs (AMD EPYC).", "Our DFT code, r²SCAN single point with band energies (8 atoms, 147 k-points, bands at 4 k-points): 11 s on 4 vCPUs (AMD EPYC).", "Our DFT code, r²SCAN DFPT Γ-point phonons, permittivity and Born charges with their ground state (8 atoms, 100 k-points, further k-points of its own for the field's response): 35 s on 16 vCPUs (AMD EPYC).", "pydefect, finite-size charge corrections, 13 runs: 2 to 3 s each on 4 vCPUs (AMD EPYC), summing to 32 s.", "Its runs, timed or not, include those on the perfect crystal, and the semilocal search for the defect's structures."]}}